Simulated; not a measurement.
{"formula": "Na3CoIn3O8", "space_group": "R-3m", "property": "Bader charges", "method": {"name": "r²SCAN+U (U = 2.3 eV on Co), with Bader's analysis of the density", "program": "our DFT code", "known_error": "In our tests on over 100 crystals, our DFT code's and VASP's mean charges of an element differed by 0.01 e in the median, and by about 0.3 e at most, in perchlorates, where our DFT code's match a calculation with all the electrons."}, "notes": ["Sites are numbered by element in the order of the structure's list, and are given only where an element's atoms differ by 0.05 e or more.", "A Bader charge is not an oxidation state: in a salt it's usually smaller, and in an alloy it also counts how the atoms share the space.", "Our own script averages the atoms' charges, and gives any maximum of the density on a bond between two like atoms of a non-metal or metalloid to those atoms.", "The remaining notes are on the crystal's structure and ground state.", "In our tests on oxides, the gap in r²SCAN with a U missed measured ones by 0.5 eV on average, and was about as often too wide as too narrow.", "r²SCAN+U can choose the wrong magnetic order, or give one to a crystal that really has none."], "caution": "The crystal's structure or ground state is in some doubt; see the notes after the results.", "values": {"mean_charges_e": {"Na": 0.87, "Co": 1.66, "In": 1.89, "O": -1.24}, "charges_of_unlike_sites_e": {"O1": -1.35, "O2": -1.21}, "mean_basin_volumes_Å3": {"Na": 8.1, "Co": 7.1, "In": 12.1, "O": 14.8}}, "structure": {"cell": {"a": 6.316, "c": 16.278}, "sites": [["Na", "9d", 0.5, 0, 0.5], ["Co", "3a", 0, 0, 0], ["In", "9e", 0.5, 0, 0], ["O", "6c", 0, 0, 0.262], ["O", "18h", 0.1481, 0.8519, 0.0646]], "relaxed_in": "r²SCAN+U (U = 2.3 eV on Co)", "starting_structure": "a calculated one from the Alexandria database"}, "ground_state": {"method": "r²SCAN+U", "program": "our DFT code", "energy_above_hull_meV_per_atom": 51, "magnetic_order": "ferromagnetic", "kind_of_order_is_decided_in_this_method": false}, "notes_on_the_results": {"notes": ["The remaining notes are on the crystal's structure and ground state.", "The magnetic order is undecided, since the lowest states are too close to rank with confidence.", "The gap depends on the order: in r²SCAN+U and on the same k-points, another state, with opposed spins and no net moment, has a gap that is 0.17 eV wider."]}, "run_times": {"this_property": ["Our DFT code, r²SCAN+U single point with Bader charges (15 atoms, 6×6×6 k-mesh, spin-polarised): 92 s on 4 vCPUs (Intel Xeon)."]}}